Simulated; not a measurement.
{"formula": "TiVO3", "space_group": "R-3", "property": "relaxed structure and formation energy", "method": {"name": "r²SCAN+U (U = 1.4 eV on Ti and 1 eV on V)", "program": "dft", "known_error": "On oxides and halides with a U in our tests, it missed measured formation enthalpies by 0.03 eV per atom and volumes by 1% on average. Its competing phases and elements may have used any of our builds. Put on one zero, their energies agreed within 0.13 meV per atom in nine of ten, but about one magnetic run in fifty ended in another state."}, "notes": ["A learned potential took the relaxation's first steps, and DFT finished it. No distortion of lower symmetry was looked for, except any that an order of spins or orbitals brings, so the crystal may be unstable against one.", "The hull is built from a list of measured and predicted phases of these elements, in the same method. Most of those were relaxed by a learned potential and then loosely by DFT, which in a few left the potential's cell as it was.", "The energies of the metals with a U, and of O₂, F₂ and Cl₂, each have a shift that is fitted to measured formation enthalpies.", "The formation energy is relative to Ti's fitted energy, V's fitted energy and O₂'s fitted energy.", "The relaxed crystal is itself among the listed phases, one from the Materials Project.", "Its gap is called direct or indirect in the zone of the magnetic cell, which is twice as large as the crystal's primitive cell and folds its bands.", "In our tests on oxides, the gap in r²SCAN with a U missed measured ones by 0.5 eV on average, and was about as often too wide as too narrow.", "r²SCAN+U can choose the wrong magnetic order, or give one to a crystal that really has none."], "values": {"formation_energy_eV_per_atom": -2.905, "energy_above_hull_meV_per_atom": 0, "band_gap_eV": 1.04, "gap_is_direct": false, "least_direct_gap_eV": 1.24, "density_g_per_cm3": 4.65, "volume_Å3_per_atom": 10.49, "magnetic_order": "antiferromagnetic", "kind_of_order_is_decided_in_this_method": true, "net_moment_μB_per_formula_unit": 0.0, "dimensions_of_bonding": 3, "is_polar": false, "nearest_neighbours_Å": {"Ti–O": 1.89, "V–O": 2.11}, "neighbours": {"Ti": "6 O (3 at 1.89 and 3 at 2.10 Å) [TiO₆ octahedron, uneven bonds, angles 80 to 102°]", "V": "6 O at 2.11 Å [VO₆ octahedron, angles 80 to 97°]", "O": "2 Ti at 1.89 and 2.10 Å and 2 V at 2.11 Å"}, "shortest_distances_of_other_pairs_Å": {"Ti–V": 2.82, "V–V": 2.96, "Ti–Ti": 2.99}, "lowest_mixture_of_other_formulas": [{"formula": "Ti2VO5", "space_group": "C2/c", "share_of_atoms": 0.533, "formation_energy_eV_per_atom": -3.042, "structure_is_by_analogy": true}, {"formula": "TiV2O4", "space_group": "Fd-3m", "share_of_atoms": 0.467, "formation_energy_eV_per_atom": -2.685, "structure_is_from": "OQMD"}], "energy_above_that_mixture_meV_per_atom": -29}, "structure": {"cell": {"a": 5.081, "c": 14.081}, "sites": [["Ti", "6c", 0, 0, 0.1466], ["V", "6c", 0, 0, 0.3465], ["O", "18f", 0.0177, 0.3162, 0.7542]], "relaxed_in": "r²SCAN+U (U = 1.4 eV on Ti and 1 eV on V)", "before_relaxation": {"source": "a calculated one from the Materials Project", "space_group": "R-3", "cell": {"a": 5.112, "c": 13.874}, "sites": [["Ti", "6c", 0, 0, 0.1471], ["V", "6c", 0, 0, 0.3473], ["O", "18f", 0.0136, 0.3155, 0.7524]]}}, "notes_on_the_results": {"notes": ["Through its 6 O, Ti shares a face with 1 V, edges with 3 Ti, and corners with 9 V. Through its 6 O, V shares a face with 1 Ti, edges with 3 V, and corners with 9 Ti.", "Another structure of this formula, one from the Materials Project in space group R3c, lies 16 meV per atom above the crystal.", "Occupations of the d shells' natural orbitals, out of 1 for each spin, with U = 1.4 eV on Ti and 1 eV on V: Ti, majority 0.29 × 2, 0.20, 0.17 × 2 and minority 0.28 × 2, 0.19, 0.18 × 2; V, majority 0.94 × 2, 0.87, 0.17 × 2 and minority 0.14 × 2, 0.07, 0.06 × 2."]}, "run_times": {"relaxation_and_ground_state": ["The learned potential PET-OMat, first guess at the structure, which DFT may not use (10 atoms): 9 s on 4 vCPUs (AMD EPYC).", "r²SCAN+U single point, 4 runs (10 atoms): from 9 s (6×6×6 k-mesh, light settings) to 16 s (6×6×6 k-mesh, spin-polarised, light settings) on 4 vCPUs, summing to 47 s.", "r²SCAN+U single point, 9 runs (spin-polarised): from 6 s to 12 s (both of those: 20 atoms, 108 k-points, light settings) on 16 vCPUs (AMD EPYC), summing to 80 s.", "r²SCAN+U relaxation, 2 runs (spin-polarised, 6 steps): 10 s (20 atoms, 49 k-points) and 12 s (10 atoms, 196 k-points) on 16 vCPUs (AMD EPYC).", "r²SCAN+U single point with band energies, 3 runs (20 atoms, 242 k-points, spin-polarised): from 13 s (bands at 47 k-points) to 16 s (bands at 63 k-points) on 16 vCPUs (AMD EPYC), summing to 42 s.", "Together these used 42 vCPU-minutes."]}}